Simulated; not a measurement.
{"formula": "Li3Mg5PbBi3", "space_group": "R3m", "property": "refractive index and optical absorption", "method": {"name": "r²SCAN+rVV10 by independent particles, moved to HSE06's gap, without excitons, local fields, phonons or spin–orbit coupling", "program": "dft", "known_error": "In our test on PbTe, whose gap spin–orbit coupling nearly closes, this method falsely made it a solar cell of 28% efficiency."}, "notes": ["If p, d or f levels of Pb and Bi form a band edge, spin–orbit coupling mixes them, which can shrink the spread between polarisations.", "The onsets share the error of HSE06's gap. In our tests on 56 compounds of Tl, Pb or Bi, HSE06 without spin–orbit coupling missed the measured gap by 0.5 eV on average, and was usually too wide.", "The remaining notes are on the crystal's structure and ground state.", "The ground state's two gaps alone don't show whether spin–orbit coupling has inverted the bands.", "Without spin–orbit coupling, the gap in r²SCAN+rVV10 of a compound of Pb, Bi or Po can be far wider than the real one, as it is in PbTe and Bi₂Te₃.", "With spin–orbit coupling a gap in r²SCAN+rVV10 is usually too narrow, unless the bands are inverted, so it needn't be nearer the real one than the gap without."], "caution": "Some of these results are doubtful; see the notes after them.", "values": {"refractive_index_at_long_wavelengths": 3.49, "electronic_permittivity": 12.2, "refractive_index_at_589_nm": 4.42, "refractive_index_at_589_nm_by_polarisation": {"across c": 4.43, "along c": 4.4}, "birefringence_at_long_wavelengths": 0.078, "birefringence_at_589_nm": 0.029, "abbe_number": null, "onset_of_direct_absorption_at_1_per_μm_eV": 1.02, "onset_above_band_gap_eV": 0.37, "onset_of_direct_absorption_at_10_per_μm_eV": 1.89, "direct_absorption_at_589_nm_per_μm": 28, "efficiency_of_an_ideal_solar_cell_0.5_μm_thick_by_direct_absorption_percent": 17.2}, "structure": {"cell": {"a": 4.785, "c": 46.968}, "sites": [["Li", "3a", 0, 0, 0], ["Li", "3a", 0, 0, 0.25], ["Li", "3a", 0, 0, 0.4999], ["Mg", "3a", 0, 0, 0.1239], ["Mg", "3a", 0, 0, 0.3742], ["Mg", "3a", 0, 0, 0.6248], ["Mg", "3a", 0, 0, 0.7483], ["Mg", "3a", 0, 0, 0.8754], ["Pb", "3a", 0, 0, 0.0618], ["Bi", "3a", 0, 0, 0.3117], ["Bi", "3a", 0, 0, 0.5621], ["Bi", "3a", 0, 0, 0.8128]], "relaxed_in": "r²SCAN+rVV10", "starting_structure": "a calculated one from the Materials Project"}, "ground_state": {"method": "r²SCAN+rVV10", "program": "dft", "energy_above_hull_meV_per_atom": 6, "magnetic_order": "none"}, "notes_on_the_results": {"notes": ["Spin–orbit coupling takes much of HSE06's gap, so this spectrum, which lacks it, may be far from the real one.", "Every transition is moved down by 0.01 eV, which makes the least direct gap 0.65 eV, as in HSE06. That is also its band gap.", "The transition across r²SCAN+rVV10's least direct gap, at Γ, is allowed: its Kane energy 2|p|²/m is 5.33 eV, as a mean over polarisations (8.0 across c and 0.00 along c). That is summed over the 2 transitions within about 0.03 eV of the lowest.", "Direct absorption that is under 1 per μm, but can still matter in a thick piece, begins at the least direct gap of 0.65 eV.", "Some polarisation reaches 1 per μm at 0.94 eV, and at 1.05 eV all of them do, a spread of 0.11 eV. By axis, it is first reached at 0.94 eV across c and 1.05 eV along c.", "Up to 8 eV, the mean ε₂, smoothed by 0.1 eV, has a peak of 30 at 3.4 eV.", "Light of 589 nm lies above the direct gap, so the index there is the real part of a complex one, which we haven't tested and which can change fast with the wavelength. The mean index doesn't rise from 656 nm to 486, where it is 4.57 and 4.05, so it has no Abbe number.", "Sunlight (AM1.5G) offers 61.1 mA/cm² above the band gap of 0.65 eV, of which a film 500 nm thick on a mirror, with no reflection at its front, absorbs 49.9. With only the radiative loss of a perfect absorber with that gap, a film's efficiency would be 17.2%.", "Spin–orbit coupling, which is left out, narrows the least direct gap by 0.50 eV, and may move the onsets by as much. A solar cell's efficiency could be far from this one.", "Spin–orbit coupling may invert these bands, which would make this spectrum's edge false."]}, "run_times": {"this_property": ["HSE06 single point with band energies (12 atoms, 64 k-points, bands at 2 k-points): 29 s on 16 vCPUs (AMD EPYC 9R45).", "r²SCAN+rVV10 single point with independent-particle optics (12 atoms, 121 k-points, 116 bands, k·p interpolation between the k-points): 1.7 min on 4 vCPUs (Intel Xeon).", "r²SCAN+rVV10 single point with independent-particle optics (12 atoms, 121 k-points, 1 k-point for the optics, 19 empty bands): 73 s on 4 vCPUs (Intel Xeon).", "Together these used 19 vCPU-minutes."]}}